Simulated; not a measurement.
{"formula": "SrSnI4", "space_group": "C2/m", "property": "refractive index and optical absorption", "method": {"name": "r²SCAN+rVV10 by independent particles, moved to HSE06's gap, without excitons, local fields, phonons or spin–orbit coupling", "program": "dft", "known_error": "In our tests on 54 crystals with direct gaps over 1.2 eV, it missed the refractive index measured below the gap by 3% on average, while Abbe numbers were about a quarter too high, and absorption near the edge was often only half the measured."}, "notes": ["Local fields would lower the index and the absorption most for light polarised perpendicular to its layers. In our tests on four layered semiconductors, that index less the one within the layers was 0.2 to 0.6 too high, so a large birefringence may be half the real one, and a small one many times too small or of the wrong sign. If p, d or f levels of I form a band edge, spin–orbit coupling mixes them, which can shrink the spread between polarisations.", "The onsets share the error of HSE06's gap. In our tests on 31 oxides and halides of Zn, Cd, Ga, In, Ge, Sn or Sb, HSE06's gap was nearly always narrower than the measured one, by 0.55 eV on average.", "Coordinates of k are in the reciprocal axes of the conventional cell.", "The remaining notes are on the crystal's structure and ground state.", "The gap of a halide in r²SCAN+rVV10 is typically 25 to 35% too narrow, by our tests.", "With spin–orbit coupling a gap in r²SCAN+rVV10 is usually too narrow, so it needn't be nearer the real one than the gap without."], "caution": "Some of these results are doubtful; see the notes after them.", "values": {"refractive_index_at_long_wavelengths": 2.24, "electronic_permittivity": 5.01, "refractive_index_at_589_nm": 2.4, "refractive_index_at_589_nm_by_polarisation": {"at 19° from a": 2.35, "at 11° from c": 2.4, "along b": 2.44}, "birefringence_at_long_wavelengths": 0.063, "birefringence_at_589_nm": 0.089, "abbe_number": 9.7, "onset_of_direct_absorption_at_1_per_μm_eV": 3.03, "onset_above_band_gap_eV": 0.19, "onset_of_direct_absorption_at_10_per_μm_eV": 3.52, "direct_absorption_at_589_nm_per_μm": 0, "efficiency_of_an_ideal_solar_cell_0.5_μm_thick_by_direct_absorption_percent": 4.1}, "structure": {"cell": {"a": 16.067, "b": 4.606, "c": 8.037, "beta": 119.8}, "sites": [["Sr", "2a", 0, 0, 0], ["Sn", "2d", 0, 0.5, 0.5], ["I", "4i", 0.1304, 0, 0.7898], ["I", "4i", 0.3692, 0, 0.6946]], "relaxed_in": "r²SCAN+rVV10", "starting_structure": "a calculated one, made by putting other elements into a structure from the Materials Project or the Crystallography Open Database and relaxing it with the learned potential PET-OMat"}, "ground_state": {"method": "r²SCAN+rVV10", "program": "dft", "energy_above_hull_meV_per_atom": 10, "magnetic_order": "none"}, "notes_on_the_results": {"notes": ["Every transition is moved up by 0.40 eV, which makes the least direct gap 2.97 eV, as in HSE06. The band gap in HSE06 is 2.85 eV, and without phonons nothing is absorbed between the two.", "The transition across r²SCAN+rVV10's least direct gap, at the zone-boundary point k = (0, 0, 0.5), is allowed: its Kane energy 2|p|²/m is 1.44 eV, as a mean over polarisations.", "Some polarisation reaches 1 per μm at 2.98 eV, and at 3.43 eV all of them do, a spread of 0.46 eV. The first polarisation lies nearly perpendicular to the ab plane and the last at 22° from a, 72° apart.", "Up to 10 eV, the mean ε₂, smoothed by 0.1 eV, has peaks of 8.6 at 4.2 eV, 9.0 at 5.2 eV, 4.3 at 6.4 eV and 5.5 at 8.2 eV.", "Sunlight (AM1.5G) offers 2.8 mA/cm² above the band gap of 2.85 eV, of which a film 500 nm thick on a mirror, with no reflection at its front, absorbs 1.8 by direct transitions. With only the radiative loss of a perfect absorber with that gap, a film's efficiency would be 4.1%.", "Spin–orbit coupling, which is left out, narrows the least direct gap by 0.17 eV, and may move the onsets by as much."]}, "run_times": {"this_property": ["HSE06 single point with band energies (6 atoms, 45 k-points, bands at 7 k-points): 21 s on 16 vCPUs (Intel Xeon).", "r²SCAN+rVV10 single point with independent-particle optics (6 atoms, 72 k-points, 36-point k-mesh for the optics, 95 bands, k·p interpolation between the k-points): 74 s on 4 vCPUs (Intel Xeon).", "r²SCAN+rVV10 single point with independent-particle optics (6 atoms, 72 k-points, 1 k-point for the optics, 22 empty bands): 45 s on 4 vCPUs (Intel Xeon).", "Together these used 14 vCPU-minutes."]}}